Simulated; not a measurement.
{"formula": "LaMnO4", "space_group": "I4_1/amd", "property": "magnetocrystalline anisotropy and orbital moments", "method": {"name": "r²SCAN with spin–orbit coupling, in the projected form, by second variation", "program": "dft", "known_error": "Our tests hardly cover such a crystal, and so don't give its error. r²SCAN has no unique form for spins that can tilt. On 60 random magnets with small cells, in the DFT code but with older PAW data and coarser k-meshes, the spin–orbit part in its multicollinear form, which we trust less, differed from the projected form's by a median of 21%, and had the other sign for 6. In the projected form, second variation came within 10% of self-consistent runs for 56 of the 58 of those that had both."}, "notes": ["These values belong to the calculated collinear order, which may well not be the real one, and another order would have others.", "The anisotropy is for 0 K, and includes the dipolar energy. We haven't tested the orbital moments against measurements.", "The remaining notes are on the crystal's structure and ground state.", "In our tests on oxides, the gap in r²SCAN with a U missed measured ones by 0.5 eV on average, and was about as often too wide as too narrow.", "r²SCAN+U can choose the wrong magnetic order, or give one to a crystal that really has none."], "caution": "Some of these results are doubtful; see the notes after them.", "values": {"anisotropy_constant_MJ_per_m3": 0.1, "anisotropy_energy_meV_per_magnetic_atom": 0.059, "easy_axis": "c", "direction_is_clear_of_the_known_error": null, "orbital_moments_μB": {"spins along c": {"Mn": -0.028}, "spins along a": {"Mn": -0.022}}}, "structure": {"origin_choice": 2, "cell": {"a": 7.43, "c": 6.487}, "sites": [["La", "4a", 0, 0.75, 0.125], ["Mn", "4b", 0, 0.25, 0.375], ["O", "16h", 0, 0.0747, 0.2089]], "relaxed_in": "r²SCAN+U (U = 1.7 eV on Mn)", "starting_structure": "a guess, made by putting other elements into another crystal's structure, and relaxing or resizing it with learned potentials"}, "ground_state": {"method": "r²SCAN+U", "program": "dft", "energy_above_hull_meV_per_atom": 77, "magnetic_order": "antiferromagnetic"}, "notes_on_the_results": {"notes": ["In the calculated order, spins are opposed in all of the Mn–Mn pairs at 4.05 Å. The real crystal's pattern can be another.", "These values may be far off, even in sign, since it is an insulator whose Mn has 2 of one spin's d orbitals, and none of the other's, over 80% full.", "Spin–orbit coupling is added to the collinear state by second variation. In r²SCAN the spin moments within atomic spheres are Mn ±1.43, O ±0.05 μB. This calculation leaves out the U, so its moments and gap differ from the ground state's. Without spin–orbit coupling, and on a rough k-mesh, the gap is about 1.6 eV.", "The easy axis comes out as c. Spins at right angles to it, along a, cost 0.059 meV per magnetic atom more, so K = 0.105 MJ/m³, to within about 0.049 from the k-points and their smearing. In our tests on insulators semilocal functionals have missed by as much as this K, so which direction is easiest is in some doubt.", "In meV per magnetic atom, the energy along a less that along c is made of +0.054 from spin–orbit coupling in second variation and +0.005 from the dipolar fields between the atoms (without a sample's shape). Half the change in each element's spin–orbit energy is La +0.017, Mn +0.033, O +0.003. That splits what two elements cause together equally between them, and would add up to the first part if second order were exact.", "Orbital moments are means over a site's atoms, projected on orthogonalised (Löwdin) atomic orbitals, in second variation, and positive where parallel to the atom's spin.", "The dipolar part is summed over the spin density of the run without spin–orbit coupling. It leaves out each atom's field on itself, taking an atom to be all the points that lie nearest to it. With touching spheres as the atoms, it would be +0.000 meV per magnetic atom, in place of +0.005.", "In its projected form, r²SCAN sees the spin density only along the direction that is being tested, so a tilt of the spins away from that direction has no exchange field.", "The finest k-mesh has 360 points, with a smearing of 0.05 eV. The directions are compared by their free energies at that smearing. The PAW data and the cutoff, of 594 eV, are the defaults of the DFT code.", "The remaining notes are on the crystal's structure and ground state.", "Another structure of this formula, one built by analogy with a form of LaCrO₄, in space group P2_1/c, lies 16 meV per atom below the crystal."]}, "run_times": {"this_property": ["r²SCAN single point (12 atoms, 45 k-points, spin-polarised): 17 s on 4 vCPUs (Intel Xeon).", "NumPy and SciPy, dipolar sum over the spin density: 10 s on 4 vCPUs (Intel Xeon).", "r²SCAN single point with force-theorem magnetic anisotropy, continued from the converged state (12 atoms, 45 k-points, 360-point k-mesh for the non-self-consistent bands, spin-polarised): 1.9 min on 4 vCPUs (Intel Xeon).", "Together these used 9.3 vCPU-minutes."]}}